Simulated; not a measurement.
{"formula": "Co2TiGa", "space_group": "Fm-3m", "property": "relaxed structure and ground state", "method": {"name": "optB86b-vdW", "program": "VASP 6.6.1", "in_general": "The crystal is relaxed with density functional theory in VASP, a plane-wave PAW code, using optB86b-vdW, a nonlocal van der Waals functional, with spin. DFT starts from a learned potential's guess (PET-MAD or PET-OMat) where that lies near the starting structure, and from the starting structure too where the guess goes far. A few collinear magnetic orders are tried wherever a moment survives, and the relaxation keeps the starting symmetry unless such an order lowers it. All this is at 0 K, for perfectly ordered crystals, without zero-point energy, spin–orbit coupling or a Hubbard U. VASP gives the energies, forces and stresses, and our own optimiser moves the atoms and the cell, with the stress corrected for the finite cutoff.", "caveats": ["This functional's exchange is a GGA's, which makes a magnetic insulator's gap far too narrow, or closes it. In our test rev-vdW-DF2 gave NiCl₂ 1.0 eV, where HSE06 gave 4.2."]}, "notes": ["This functional's exchange is a GGA's, which makes a magnetic insulator's gap far too narrow, or closes it. In our test rev-vdW-DF2 gave NiCl₂ 1.0 eV, where HSE06 gave 4.2."], "values": {"volume_Å3_per_atom": 12.12, "density_g_per_cm3": 8.06, "formation_energy_eV_per_atom": -0.535, "band_gap_eV": 0.0, "magnetic_order": "ferromagnetic", "net_spin_moment_μB_per_formula_unit": 1.0, "largest_atomic_spin_moment_μB": 0.6}, "structure": {"cell": {"a": 5.789}, "sites": [["Co", "8c", 0.25, 0.25, 0.25], ["Ti", "4a", 0, 0, 0], ["Ga", "4b", 0.5, 0.5, 0.5]], "relaxed_in": "optB86b-vdW", "starting_structure": "a measured one from the Crystallography Open Database", "before_relaxation": {"space_group": "Fm-3m", "cell": {"a": 5.848}, "sites": [["Co", "8c", 0.25, 0.25, 0.25], ["Ti", "4a", 0, 0, 0], ["Ga", "4b", 0.5, 0.5, 0.5]]}}, "measured": ["Measured at an unlisted temperature: a = 5.848 Å (Ooiwa, Journal of the Physical Society of Japan 54, 1581, 1985; COD 1525031). The relaxed volume is 3.0% smaller."], "notes_on_the_results": {"notes": ["Relaxed Co₂TiGa: space group Fm-3m, 4 atoms in the primitive cell, 12.12 Å³ per atom, 8.06 g/cm³", "Neighbours: Co has 4 Ti at 2.51 Å, 4 Ga at 2.51 Å and 6 Co at 2.89 Å. Ti has 8 Co at 2.51 Å and 6 Ga at 2.89 Å. Ga has 8 Co at 2.51 Å and 6 Ti at 2.89 Å.", "Formation energy: −0.535 eV per atom, from ferromagnetic hcp Co (space group P6_3/mmc), ω-Ti (space group P6/mmm; optB86b-vdW puts this form 11 meV per atom lower than hcp Ti) and α-Ga (space group Cmce).", "Magnetism: ferromagnetic, with a net moment of 1.00 μB per formula unit (μ₀M = 0.240 T). The moments within atomic spheres, whose radii are about 0.4 of each atom's shortest bond and so grow with it, are Co 0.60, Ti −0.10 μB.", "This is the lowest state found from eight collinear starts. On the structure relaxed from parallel spins, rougher runs with fewer k-points give the states these energies in meV per Co, by the share of Co–Co pairs that are opposed: parallel, 0; 1/3 at 2.89 Å, +10.0; 1/6 at 2.89 Å, +11.9; 2/3 at 2.89 Å (0.3 μB on Co), +26. With each relaxed and with the full k-points, the best other state lies 7.5 meV per Co higher. The list leaves out the state without moments, which lies at +28.", "Band gap (optB86b-vdW): none, so it is a metal. The density of states at the Fermi level, averaged over about 0.1 eV, is 0.38 per eV per atom. Its spin polarisation is 92%, in favour of the majority spin. It is on the verge of being a half-metal, and isn't counted as one: the minority spin has a gap of 0.06 eV, with the Fermi level within 0.05 eV of its lower edge."]}, "run_times": {"this_calculation": ["VASP, optB86b-vdW single point, 9 runs: from 24 s (4 atoms, 5×5×5 k-mesh, spin-polarised, light settings) to 5.1 min (8 atoms, 1,372 k-points, spin-polarised) on 16 vCPUs, summing to 15 min.", "VASP, optB86b-vdW single point, 2 runs (16 atoms, spin-polarised): 4.3 min (128 k-points, light settings) and 28 min (256 k-points) on 32 vCPUs (AMD EPYC).", "The learned potential PET-OMat, finite-difference Hessian to precondition DFT's relaxation, 9 runs: from 8 s (16 atoms) to 12 s (8 atoms) on 4 vCPUs (AMD EPYC), summing to 91 s.", "VASP, optB86b-vdW relaxation, 6 runs: from 71 s (4 atoms, 432 k-points, 3 steps) to 27 min (8 atoms, 1,372 k-points, spin-polarised, 5 steps) on 16 vCPUs, summing to 42 min.", "VASP, optB86b-vdW relaxation, 5 runs (16 atoms, spin-polarised): from 27 min (128 k-points, 7 steps) to 65 min (256 k-points, 4 steps) on 32 vCPUs (AMD EPYC), summing to 3.4 h.", "VASP, optB86b-vdW single point with band energies (4 atoms, 14×14×14 k-mesh, bands at 111 k-points, spin-polarised): 1.8 min on 16 vCPUs (AMD EPYC).", "Together these used 143 vCPU-hours."]}}